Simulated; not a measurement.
{"formula": "TaNb14Au", "space_group": "P4/mmm", "property": "optical response and colour of a metal", "method": {"name": "r²SCAN", "program": "dft", "known_error": "In our tests on 21 metals, its reflectance near 633 nm missed the measured one by 4 percentage points in the median, but by 19 to 28 in copper, TiN and AuAl₂, and in an earlier test by 38 in VN."}, "notes": ["The spectrum is that of independent particles, without local fields or spin–orbit coupling. The free electrons' damping isn't calculated, but taken as 0.1 eV. The transitions between bands are smeared by 0.1 eV, and their lifetimes, which would smooth peaks and dips, are left out.", "A reflectance is a flat surface's at normal incidence, and the colour is that of its mirror reflection in daylight. They and ε are means over polarisations. The film is free-standing and has that mean ε, and the sunlight is AM1.5G. The sphere is far smaller than the wavelength, and a value for a range is a mean over photon energy.", "The lowest plasmon is taken as the first energy at which ε₁ rises through zero with an ε₂ under 2, or under 5 if that zero is sharp. The strongest peak of energy loss can lie far higher. Over 8 eV ε₁ often grazes zero, so the plasmon can be many eV wide, and another zero could have counted. Its energy hasn't been tested against measurement."], "values": {"unscreened_plasma_energy_of_free_electrons_eV": 6.2, "polarisation_of_plasmon_and_onset": "none, as they are those of the mean ε", "lowest_plasmon_eV": 12.2, "interband_onset_eV": null, "reflectance_percent": {"450 nm": 55, "550 nm": 66, "633 nm": 68, "650 nm": 68}, "permittivity_at_633_nm": {"ε1": -12, "ε2": 28}, "interband_ε2": {"0.5 eV": 76, "0.75 eV": 53, "1 eV": 45, "1.25 eV": 43, "1.5 eV": 35, "2 eV": 26, "3 eV": 17, "5 eV": 16}, "plasmonic_quality_−ε1/ε2_at_633_nm": 0.43, "colour_CIELAB": {"L*": 84, "a*": 0, "b*": 9, "C*": 9}, "sunlight_absorbed_by_an_opaque_piece_percent": 31, "daylight_through_a_10_nm_film_percent": 19, "width_of_hyperbolic_range_eV": 0.0, "absorption_of_a_small_sphere_in_water_um2_per_um3": {"400 to 700 nm": 13, "700 to 1350 nm": 3.2}, "mean_interband_ε2_from_800_to_2500_nm": 48}, "structure": {"cell": {"a": 6.594, "c": 6.59}, "sites": [["Ta", "1a", 0, 0, 0], ["Nb", "1b", 0, 0, 0.5], ["Nb", "1d", 0.5, 0.5, 0.5], ["Nb", "2e", 0, 0.5, 0.5], ["Nb", "2f", 0, 0.5, 0], ["Nb", "8r", 0.2473, 0.2473, 0.2533], ["Au", "1c", 0.5, 0.5, 0]], "relaxed_in": "r²SCAN", "starting_structure": "a calculated one from the Alexandria database"}, "ground_state": {"method": "r²SCAN", "program": "dft", "energy_above_hull_meV_per_atom": 0, "magnetic_order": "none"}, "notes_on_the_results": {"notes": ["The mean ε₁ first rises through zero at 4.06 eV, but with an ε₂ of 15 that is too damped to count as a plasmon. The lowest zero that is sharp, or has little loss, is the plasmon at 12.20 eV.", "Up to 8 eV, the mean ε₂ of the transitions between bands has a local peak of 20 at 4.7 eV. It is already over 1 at 0.3 eV, the lowest energy that is looked at, so no onset is given. A clear window, in which it stays under 1 just above the plasmon, is looked for only where the plasmon lies under 5 eV.", "The absorption of a small sphere of it in water has no strong, clear peak between 0.5 and 5 eV, but rises to 30 μm² per μm³ by 5 eV. The sphere's plasmon needs ε₁ near −3.5 and a small ε₂."]}, "run_times": {"this_property": ["r²SCAN single point with independent-particle optics (16 atoms, 200 k-points, 100-point k-mesh for the optics, 271 bands, k·p interpolation between the k-points): 2.5 min on 4 vCPUs (AMD EPYC)."]}}